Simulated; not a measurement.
{"series": "Ions by the loss of H from SnH₄₋ₙ(OH)ₙ, in the gas", "what_changes": "the number of H ligands that OH replaces, n", "about": "These values are gathered from the members' own records, and the series may have further members that aren't given here. A pair of members is compared in the methods that have both. The methods disagree on it if two put it in opposite orders, each by more than any stated margin, and it's otherwise too close to tell if one is within that margin. Signs are counted likewise. A percentage is null where the mean size is within the margin. Agreement between methods doesn't show that they're right.", "quantities": [{"quantity": "the threshold at 0 K of dissociative attachment, with the electron on what is lost, in eV", "methods_and_checks": ["A threshold is the least energy that an electron has to bring for the parts at rest, with no barrier or resonance calculated, and a negative one means that the step gives out energy. Single points in PySCF, in a triple-zeta basis with diffuse functions (quadruple zeta for CCSD(T)), on ωB97X-D3(BJ) structures, with a shared spin–orbit shift and, unless the value is vertical, zero-point energy. A member may never have been made. Each ion has the lowest form that any start reached. Other isomers weren't searched for, and may lie lower. Thresholds of attachment aren't checked against measurements."], "members": [{"member": "e⁻ + SnH3(OH) → SnH2(OH) + H⁻", "ωB97M-V": 2.37, "PBE0-D3(BJ)": 2.43, "r²SCAN-D4": 2.32, "B2GP-PLYP-D3(BJ)": 2.56, "CCSD(T)": 2.45}, {"member": "e⁻ + SnH2(OH)2 → SnH(OH)2 + H⁻", "ωB97M-V": 2.32, "PBE0-D3(BJ)": 2.36, "r²SCAN-D4": 2.23, "B2GP-PLYP-D3(BJ)": 2.49, "CCSD(T)": 2.41}, {"member": "e⁻ + SnH(OH)3 → Sn(OH)3 + H⁻", "ωB97M-V": 2.28, "PBE0-D3(BJ)": 2.31, "r²SCAN-D4": 2.18, "B2GP-PLYP-D3(BJ)": 2.45, "CCSD(T)": 2.38}], "agreement": {"margin": 0.05, "all methods": {"on_each_member's_sign": {"agree": 3, "disagree": 0}, "on_each_pair's_order": {"agree": 1, "disagree": 0, "too_close_to_tell": 2}}, "PBE0-D3(BJ) against ωB97M-V": {"on_each_member's_sign": {"agree": 3, "disagree": 0}, "on_each_pair's_order": {"agree": 1, "disagree": 0, "too_close_to_tell": 2}, "mean_difference": 0.0433, "mean_absolute_difference_as_percent_of_the_mean_size": 1.9, "mean_absolute_difference_in_changes_between_members_as_percent_of_their_mean_size": 33.3}, "r²SCAN-D4 against ωB97M-V": {"on_each_member's_sign": {"agree": 3, "disagree": 0}, "on_each_pair's_order": {"agree": 1, "disagree": 0, "too_close_to_tell": 2}, "mean_difference": -0.08, "mean_absolute_difference_as_percent_of_the_mean_size": 3.4, "mean_absolute_difference_in_changes_between_members_as_percent_of_their_mean_size": 55.6}, "B2GP-PLYP-D3(BJ) against ωB97M-V": {"on_each_member's_sign": {"agree": 3, "disagree": 0}, "on_each_pair's_order": {"agree": 1, "disagree": 0, "too_close_to_tell": 2}, "mean_difference": 0.177, "mean_absolute_difference_as_percent_of_the_mean_size": 7.6, "mean_absolute_difference_in_changes_between_members_as_percent_of_their_mean_size": 22.2}, "CCSD(T) against ωB97M-V": {"on_each_member's_sign": {"agree": 3, "disagree": 0}, "on_each_pair's_order": {"agree": 1, "disagree": 0, "too_close_to_tell": 2}, "mean_difference": 0.09, "mean_absolute_difference_as_percent_of_the_mean_size": 3.9, "mean_absolute_difference_in_changes_between_members_as_percent_of_their_mean_size": 22.2}}}, {"quantity": "the threshold at 0 K of dissociative ionisation, in eV", "methods_and_checks": ["A threshold is the least energy that an electron has to bring for the parts at rest, with no barrier or resonance calculated, and a negative one means that the step gives out energy. Single points in PySCF, in a triple-zeta basis with diffuse functions (quadruple zeta for CCSD(T)), on ωB97X-D3(BJ) structures, with a shared spin–orbit shift and, unless the value is vertical, zero-point energy. A member may never have been made. Each ion has the lowest form that any start reached. Other isomers weren't searched for, and may lie lower. The check that follows covers only the members that are marked as within it. On 16 measured thresholds of dissociative ionisation (of halomethanes, three hydrides and three carbonyls), ωB97M-V is off by a mean of 0.25 eV (2.1%), which passes the limit of 3% that was set beforehand, as do its trends."], "members": [{"member": "e⁻ + SnH3(OH) → SnH2(OH)⁺ + H + 2 e⁻", "ωB97M-V": 10.59, "PBE0-D3(BJ)": 10.51, "r²SCAN-D4": 10.58, "B2GP-PLYP-D3(BJ)": 10.51, "CCSD(T)": 10.64}, {"member": "e⁻ + SnH2(OH)2 → SnH(OH)2⁺ + H + 2 e⁻", "ωB97M-V": 10.73, "PBE0-D3(BJ)": 10.61, "r²SCAN-D4": 10.66, "B2GP-PLYP-D3(BJ)": 10.64, "CCSD(T)": 10.76}, {"member": "e⁻ + SnH(OH)3 → Sn(OH)3⁺ + H + 2 e⁻", "ωB97M-V": 11.11, "PBE0-D3(BJ)": 10.96, "r²SCAN-D4": 11.01, "B2GP-PLYP-D3(BJ)": 11.01, "CCSD(T)": 11.12}], "agreement": {"margin": 0.05, "all methods": {"on_each_member's_sign": {"agree": 3, "disagree": 0}, "on_each_pair's_order": {"agree": 3, "disagree": 0}}, "PBE0-D3(BJ) against ωB97M-V": {"on_each_member's_sign": {"agree": 3, "disagree": 0}, "on_each_pair's_order": {"agree": 3, "disagree": 0}, "mean_difference": -0.117, "mean_absolute_difference_as_percent_of_the_mean_size": 1.1, "mean_absolute_difference_in_changes_between_members_as_percent_of_their_mean_size": 13.5}, "r²SCAN-D4 against ωB97M-V": {"on_each_member's_sign": {"agree": 3, "disagree": 0}, "on_each_pair's_order": {"agree": 3, "disagree": 0}, "mean_difference": -0.06, "mean_absolute_difference_as_percent_of_the_mean_size": 0.6, "mean_absolute_difference_in_changes_between_members_as_percent_of_their_mean_size": 17.3}, "B2GP-PLYP-D3(BJ) against ωB97M-V": {"on_each_member's_sign": {"agree": 3, "disagree": 0}, "on_each_pair's_order": {"agree": 3, "disagree": 0}, "mean_difference": -0.09, "mean_absolute_difference_as_percent_of_the_mean_size": 0.8, "mean_absolute_difference_in_changes_between_members_as_percent_of_their_mean_size": 3.8}, "CCSD(T) against ωB97M-V": {"on_each_member's_sign": {"agree": 3, "disagree": 0}, "on_each_pair's_order": {"agree": 3, "disagree": 0}, "mean_difference": 0.03, "mean_absolute_difference_as_percent_of_the_mean_size": 0.3, "mean_absolute_difference_in_changes_between_members_as_percent_of_their_mean_size": 7.7}}}, {"quantity": "the threshold at 0 K of dissociative attachment, with the electron on what remains, in eV", "methods_and_checks": ["A threshold is the least energy that an electron has to bring for the parts at rest, with no barrier or resonance calculated, and a negative one means that the step gives out energy. Single points in PySCF, in a triple-zeta basis with diffuse functions (quadruple zeta for CCSD(T)), on ωB97X-D3(BJ) structures, with a shared spin–orbit shift and, unless the value is vertical, zero-point energy. A member may never have been made. Each ion has the lowest form that any start reached. Other isomers weren't searched for, and may lie lower. Thresholds of attachment aren't checked against measurements."], "members": [{"member": "e⁻ + SnH3(OH) → SnH2(OH)⁻ + H", "ωB97M-V": 1.07, "PBE0-D3(BJ)": 1.02, "r²SCAN-D4": 1.01, "B2GP-PLYP-D3(BJ)": 1.03, "CCSD(T)": 1.07}, {"member": "e⁻ + SnH2(OH)2 → SnH(OH)2⁻ + H", "ωB97M-V": 0.69, "PBE0-D3(BJ)": 0.67, "r²SCAN-D4": 0.66, "B2GP-PLYP-D3(BJ)": 0.63, "CCSD(T)": 0.7}, {"member": "e⁻ + SnH(OH)3 → Sn(OH)3⁻ + H", "ωB97M-V": 0.04, "PBE0-D3(BJ)": 0.03, "r²SCAN-D4": 0.01, "B2GP-PLYP-D3(BJ)": -0.06, "CCSD(T)": 0.05}], "agreement": {"margin": 0.05, "all methods": {"on_each_member's_sign": {"agree": 2, "disagree": 0, "too_close_to_tell": 1}, "on_each_pair's_order": {"agree": 3, "disagree": 0}}, "PBE0-D3(BJ) against ωB97M-V": {"on_each_member's_sign": {"agree": 2, "disagree": 0, "too_close_to_tell": 1}, "on_each_pair's_order": {"agree": 3, "disagree": 0}, "mean_difference": -0.0267, "mean_absolute_difference_as_percent_of_the_mean_size": 4.4, "mean_absolute_difference_in_changes_between_members_as_percent_of_their_mean_size": 3.9}, "r²SCAN-D4 against ωB97M-V": {"on_each_member's_sign": {"agree": 2, "disagree": 0, "too_close_to_tell": 1}, "on_each_pair's_order": {"agree": 3, "disagree": 0}, "mean_difference": -0.04, "mean_absolute_difference_as_percent_of_the_mean_size": 6.7, "mean_absolute_difference_in_changes_between_members_as_percent_of_their_mean_size": 2.9}, "B2GP-PLYP-D3(BJ) against ωB97M-V": {"on_each_member's_sign": {"agree": 2, "disagree": 0, "too_close_to_tell": 1}, "on_each_pair's_order": {"agree": 3, "disagree": 0}, "mean_difference": -0.0667, "mean_absolute_difference_as_percent_of_the_mean_size": 11.1, "mean_absolute_difference_in_changes_between_members_as_percent_of_their_mean_size": 5.8}, "CCSD(T) against ωB97M-V": {"on_each_member's_sign": {"agree": 2, "disagree": 0, "too_close_to_tell": 1}, "on_each_pair's_order": {"agree": 3, "disagree": 0}, "mean_difference": 0.00667, "mean_absolute_difference_as_percent_of_the_mean_size": 1.1, "mean_absolute_difference_in_changes_between_members_as_percent_of_their_mean_size": 1.0}}}]}